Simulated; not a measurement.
{"formula": "Ba2MgRhO6", "space_group": "Fm-3m", "property": "effective masses", "method": {"name": "r²SCAN without spin–orbit coupling or phonons, as the bare bands' conductivity masses, averaged over each edge's carriers at 300 K", "program": "The DFT code and BoltzTraP2 26.3.1", "known_error": "We have no test on magnets, whose masses depend strongly on the functional."}, "notes": ["The distance to the next band is the least at one k-point, among the states within 0.1 eV of the edge.", "The masses are averaged over magnetic domains.", "The moments are held in their order, which a real crystal may have lost at 300 K. Another order, even of nearly the same energy, can halve or double a heavy mass.", "The remaining notes are on the crystal's structure and ground state.", "r²SCAN can choose the wrong magnetic order, or give one to a crystal that really has none."], "caution": "Some of these results are doubtful; see the notes after them.", "values": {"electron_mass_mₑ": 1.0, "electron_density_of_states_mass_mₑ": 1.0, "effective_density_of_conduction_states_at_300_K_per_cm3": 2.5e+19, "distance_to_the_next_conduction_band_of_its_spin_eV": 0.47, "hole_mass_mₑ": 2.2, "hole_density_of_states_mass_mₑ": 3.9, "effective_density_of_valence_states_at_300_K_per_cm3": 1.9e+20, "distance_to_the_next_valence_band_of_its_spin_eV": 0.13}, "structure": {"cell": {"a": 8.064}, "sites": [["Ba", "8c", 0.25, 0.25, 0.25], ["Mg", "4a", 0, 0, 0], ["Rh", "4b", 0.5, 0.5, 0.5], ["O", "24e", 0.2598, 0, 0]], "relaxed_in": "r²SCAN", "starting_structure": "a calculated one from the Alexandria database"}, "ground_state": {"method": "r²SCAN", "program": "dft", "energy_above_hull_meV_per_atom": 0, "magnetic_order": "antiferromagnetic"}, "notes_on_the_results": {"notes": ["The gap of these bands, 0.29 eV, is well under HSE06's, 1.00, but HSE06 can overstate the gaps of such compounds, so either may be the nearer.", "The real crystal may be a metal, without these band edges.", "The magnetic cell is twice as large as the crystal's primitive cell. That folds the bands, so the next band can be the same one, brought from another wavevector.", "The remaining notes are on the crystal's structure and ground state.", "Without a U, the gap in r²SCAN of a compound with moments on an open d shell can be several times too narrow.", "The ground state leaves out spin–orbit coupling, which is strong on Rh, and can change or remove the moments, and with them the order and any gap."]}, "run_times": {"this_property": ["r²SCAN single point with band energies, 6 runs (20 atoms, 150 k-points, spin-polarised): from 9 s (bands at 1 k-point) to 37 s (bands at 320 k-points) on 16 vCPUs (AMD EPYC), summing to 2.5 min.", "BoltzTraP2, band interpolation and Boltzmann transport (20 atoms, 20 bands, 228 irreducible k-points): 7 s on 4 vCPUs (AMD EPYC).", "Together these used 40 vCPU-minutes."]}}